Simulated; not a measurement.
{"formula": "Sr2PtAg", "space_group": "P2_1/m", "property": "orbital make-up of the electronic states", "method": {"name": "r²SCAN, with Löwdin's projections of the states", "program": "our DFT code", "known_error": "In our tests on 61 crystals, our DFT code and VASP agreed within 0.05 eV on a centre and 1 point on a share nine times in ten, but another choice of orbitals often changes a share by 10 to 60% of itself, and typically moves a centre by 0.1 eV, or by 0.3 for an early metal's d and 0.7 for a metal's p."}, "notes": ["Our DFT code projects the states on free atoms' orbitals, made orthogonal by Löwdin's method, and our own script averages over energy, so counts and shares are approximate.", "A shell's centre is the mean energy of the middle 80% of its filled states, over all its element's atoms, and its marks are the means around their 10% and 90% points. Its count includes its share of the bonds, so a formally empty shell has one too.", "Energies are from the Fermi level, and states are counted down to −12 eV. A shell may have gaps between its marks, so its centre is a mean and needn't be a level. Weight in a distant band can pull a mark far out, and the centre too.", "Densities of states are of both spins, and are converged to about 5%, except beside narrow peaks and in dips. Those at the Fermi level are averaged over about 0.1 eV, so beside a steep edge they take in its tail.", "The empty d shell of Sr is projected on for the shares, and not for the counts.", "The d shell of Sr is wide enough to take in part of the neighbours' states, so its weight at the Fermi level can be too high.", "These states are calculated without spin–orbit coupling, which would split Pt 5d."], "caution": "Some of these results are doubtful; see the notes after them.", "values": {"filled_shells": {"Pt 5d": {"electrons_per_atom": 9.5, "centre_eV": -2.61, "lower_mark_eV": -3.5, "upper_mark_eV": -2.1}, "Ag 4d": {"electrons_per_atom": 9.9, "centre_eV": -5.15, "lower_mark_eV": -5.4, "upper_mark_eV": -4.4}}, "states_at_the_fermi_level_per_eV_per_atom": 0.37, "mean_states_per_eV_per_atom_in_ranges_from_the_fermi_level": {"−1.5 to 0 eV": 0.29, "−0.3 to 0 eV": 0.35, "0 to 0.3 eV": 0.39, "0 to 1.5 eV": 0.7}, "shares_at_the_fermi_level_percent": {"Sr 4d": 50, "Pt 5d": 7, "Ag 4d": 1, "the rest": 42}, "states_at_the_fermi_level_per_eV_per_atom_of_its_element": {"Sr 4d": 0.37, "Pt 5d": 0.1, "Ag 4d": 0.02}}, "structure": {"cell": {"a": 6.189, "b": 4.585, "c": 8.604, "beta": 110.8}, "sites": [["Sr", "2e", 0.2132, 0.25, 0.4382], ["Sr", "2e", 0.2314, 0.25, 0.9221], ["Pt", "2e", 0.6394, 0.25, 0.2856], ["Ag", "2e", 0.6505, 0.25, 0.7838]], "relaxed_in": "r²SCAN", "starting_structure": "a calculated one from the Open Quantum Materials Database"}, "ground_state": {"method": "r²SCAN", "program": "our DFT code", "energy_above_hull_meV_per_atom": 0, "magnetic_order": "none"}, "notes_on_the_results": {"notes": ["Within 1.5 eV of the Fermi level the density of states, per eV and atom and averaged over about 0.1 eV, is highest (1.24) at +1.30 eV. Within 1.5 eV of the Fermi level it is lowest (0.11) at −0.95 eV.", "The rest of the states lies in shells that aren't named, such as most elements' outer s, or in no orbital, as between the atoms. At the Fermi level it is so large that the named shells are a poor description. Most metals' empty p shells aren't projected on, so their neighbours' counts and shares take in part of that weight."]}, "run_times": {"this_property": ["Our DFT code, r²SCAN single point with density of states, 2 runs (8 atoms, 240 k-points, 1,344-point k-mesh for the density of states): 39 to 47 s each on 16 vCPUs (AMD EPYC).", "Of these, the runs added for the analysis of the shells (methods run: r²SCAN) used 13 vCPU-minutes.", "Of these, the runs added for the analysis of the Fermi level (methods run: r²SCAN) used 10 vCPU-minutes.", "A calculation may also rest on runs that weren't added for it."]}}